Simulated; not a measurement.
{"formula": "IrPt2", "space_group": "I4/mmm", "property": "Mössbauer parameters", "of": {"nucleus": "193Ir"}, "method": {"name": "r²SCAN", "program": "dft", "known_error": "These runs use's own PAW data, which differ from the ground state's."}, "notes": ["Spin–orbit coupling is left out, which can move the gradients at and beside Ir and Pt. In our tests it moved some heavy elements' by next to nothing, and Bi's in Bi₂Se₃ by over half."], "structure": {"cell": {"a": 2.768, "c": 11.695}, "sites": [["Ir", "2a", 0, 0, 0], ["Pt", "4e", 0, 0, 0.337]], "relaxed_in": "r²SCAN", "starting_structure": "a calculated one from the Alexandria database"}, "values": {"sites": {"Ir": {"isomer_shift_mm_per_s": -0.5, "quadrupole_splitting_mm_per_s": 0.06, "Vzz_1e21_V_per_m2": 0.41, "asymmetry": 0, "Vzz_axis": "along c"}}}, "ground_state": {"method": "r²SCAN", "program": "dft", "energy_above_hull_meV_per_atom": 82, "magnetic_order": "none"}, "notes_on_the_results": {"notes": ["The parameters are for atoms at rest. Velocities are for the γ ray of 73 keV. The splitting has the sign of eQVzz, for the ground level's tabulated quadrupole moment Q of +751 mb (Stone, IAEA, INDC(NDS)-0833, 2021).", "At Ir, a coarser mesh of k-points changes the quadrupole splitting by 0.01 mm/s.", "By Löwdin's projections in the DFT code, Ir's d orbitals hold 7.90 electrons, and dxy + dx²−y² − (dxz + dyz)/2 − dz² is −0.01, with z along the axis of Vzz. These counts move charge from anions to cations, so they compare only between sites with like neighbours, and to about 0.03 electron. A positive imbalance makes Vzz more positive, but uneven p orbitals, which aren't counted, often outweigh it.", "The isomer shift is against Ir metal, from the density at the nucleus by a straight line that is fitted to the measured shifts of 7 sites. So few sites make the known error itself unsure, and five of them are complex ions, which we calculated in salts of our own choice."]}, "run_times": {"this_property": ["r²SCAN single point with electric field gradients (3 atoms, 24,696 k-points): 78 s on 4 vCPUs (Intel Xeon).", "r²SCAN single point with electric field gradients on a coarser k-mesh as a check (3 atoms, 9,000 k-points): 43 s on 4 vCPUs (Intel Xeon).", "r²SCAN single point (3 atoms, 4,608 k-points): 19 s on 4 vCPUs (Intel Xeon).", "Together these used 9.3 vCPU-minutes."]}}